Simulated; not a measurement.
{"formula": "Y2FeAl4Ge2", "space_group": "I4/mmm", "property": "orbital make-up of the electronic states", "method": {"name": "r²SCAN, with Löwdin's projections of the states", "program": "our DFT code", "known_error": "In our tests on 61 crystals, our DFT code and VASP agreed within 0.05 eV on a centre and 1 point on a share nine times in ten, but another choice of orbitals often changes a share by 10 to 60% of itself, and typically moves a centre by 0.1 eV, or by 0.3 for an early metal's d and 0.7 for a metal's p."}, "notes": ["Our DFT code projects the states on free atoms' orbitals, made orthogonal by Löwdin's method, and our own script averages over energy, so counts and shares are approximate.", "A shell's centre is the mean energy of the middle 80% of its filled states, over all its element's atoms, and its marks are the means around their 10% and 90% points. Its count includes its share of the bonds, so a formally empty shell has one too.", "Energies are from the Fermi level, and states are counted down to −12 eV, or −17 for Y 4d, Al 3p, Ge 4s and Ge 4p. A shell may have gaps between its marks, so its centre is a mean and needn't be a level. Weight in a distant band can pull a mark far out, and the centre too.", "Densities of states are of both spins, and are converged to about 5%, except beside narrow peaks and in dips. Those at the Fermi level are averaged over about 0.1 eV, so beside a steep edge they take in its tail.", "The rest of the states lies in shells that aren't named, such as most elements' outer s, or in no orbital, as between the atoms. Most metals' empty p shells aren't projected on, so their neighbours' counts and shares take in part of that weight.", "The d shell of Y is wide enough to take in part of the neighbours' states, so its weight in the filled states and at the Fermi level can be too high.", "The remaining notes are on the crystal's structure and ground state.", "r²SCAN can give a metal moments that are too large, or that the real one lacks, and can choose the wrong order."], "values": {"filled_shells": {"Y 4d": {"electrons_per_atom": 2.3, "centre_eV": -2.46, "lower_mark_eV": -7.1, "upper_mark_eV": -0.4}, "Fe 3d": {"electrons_per_atom": 7.2, "centre_eV": -1.71, "lower_mark_eV": -3.4, "upper_mark_eV": -0.7}, "Al 3p": {"electrons_per_atom": 2.1, "centre_eV": -3.69, "lower_mark_eV": -8.6, "upper_mark_eV": -0.9}, "Ge 4s": {"electrons_per_atom": 1.3, "centre_eV": -8.69, "lower_mark_eV": -10.2, "upper_mark_eV": -4.7}, "Ge 4p": {"electrons_per_atom": 3.0, "centre_eV": -2.79, "lower_mark_eV": -5.5, "upper_mark_eV": -0.9}}, "states_at_the_fermi_level_per_eV_per_atom": 0.36, "mean_states_per_eV_per_atom_in_ranges_from_the_fermi_level": {"−1.5 to 0 eV": 0.56, "−0.3 to 0 eV": 0.46, "0 to 0.3 eV": 0.24, "0 to 1.5 eV": 0.31}, "shares_at_the_fermi_level_percent": {"Y 4d": 34, "Al 3p": 25, "Fe 3d": 22, "Ge 4p": 11, "Ge 4s": 1, "the rest": 8}, "states_at_the_fermi_level_per_eV_per_atom_of_its_element": {"Y 4d": 0.55, "Fe 3d": 0.72, "Al 3p": 0.2, "Ge 4s": 0.008, "Ge 4p": 0.18}}, "structure": {"cell": {"a": 4.13, "c": 19.572}, "sites": [["Y", "4e", 0, 0, 0.1835], ["Fe", "2a", 0, 0, 0], ["Al", "8g", 0, 0.5, 0.0656], ["Ge", "4e", 0, 0, 0.3364]], "relaxed_in": "r²SCAN", "starting_structure": "a calculated one from the Materials Cloud three-dimensional crystals database, as copied in the data set Massive Atomic Diversity"}, "ground_state": {"method": "r²SCAN", "program": "our DFT code", "energy_above_hull_meV_per_atom": 0, "magnetic_order": "antiferromagnetic"}, "notes_on_the_results": {"notes": ["Within 1.5 eV of the Fermi level the density of states, per eV and atom and averaged over about 0.1 eV, is highest (1.00) at −1.20 eV. It stays above half of that from −1.38 to −0.68 eV. Within 1.5 eV of the Fermi level it is lowest (0.22) at +0.20 eV."]}, "run_times": {"this_property": ["Our DFT code, r²SCAN single point with density of states (18 atoms, 294 k-points, 1,584-point k-mesh for the density of states, spin-polarised): 84 s on 16 vCPUs (AMD EPYC)."]}}